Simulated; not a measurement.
{"formula": "Rb3Y2HfS6", "space_group": "C2/m", "property": "Bader charges", "method": {"name": "r²SCAN+rVV10, with Bader's analysis of the density", "program": "our DFT code", "known_error": "In our tests on over 100 crystals, our DFT code's and VASP's mean charges of an element differed by 0.01 e in the median, and by about 0.3 e at most, in perchlorates, where our DFT code's match a calculation with all the electrons."}, "notes": ["A Bader charge is not an oxidation state: in a salt it's usually smaller, and in an alloy it also counts how the atoms share the space.", "Our own script averages the atoms' charges, and gives any maximum of the density on a bond between two like atoms of a non-metal or metalloid to those atoms.", "Electrons between the atoms, as in an electride, count as an atom's unless the density has a maximum there.", "The values leave out spin–orbit coupling."], "structure": {"cell": {"a": 6.805, "b": 11.789, "c": 7.952, "beta": 106.62}, "sites": [["Rb", "2a", 0, 0, 0], ["Rb", "4g", 0, 0.3289, 0], ["Y", "4h", 0, 0.1662, 0.5], ["Hf", "2d", 0, 0.5, 0.5], ["S", "4i", 0.2485, 0, 0.6941], ["S", "8j", 0.2221, 0.3419, 0.6921]], "relaxed_in": "r²SCAN+rVV10", "starting_structure": "a calculated one from the Alexandria database"}, "values": {"mean_charges_e": {"Rb": 0.78, "Y": 1.96, "Hf": 2.18, "S": -1.41}, "mean_basin_volumes_Å3": {"Rb": 26.2, "Y": 14.8, "Hf": 13.1, "S": 30.7}}, "ground_state": {"method": "r²SCAN+rVV10", "program": "our DFT code", "energy_above_hull_meV_per_atom": 41, "magnetic_order": "none"}, "notes_on_the_results": {"notes": ["The remaining notes are on the crystal's structure and ground state.", "The ground state's Fermi level lies about 0.4 eV above a gap of about 2.4 eV, with 1 electron between them for every 12 atoms."]}, "run_times": {"this_property": ["Our DFT code, r²SCAN+rVV10 single point with Bader charges (12 atoms, 360 k-points): 26 s on 16 vCPUs (Intel Xeon)."]}}